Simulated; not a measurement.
{"formula": "Sr2CaUP4", "space_group": "P2/m", "property": "relaxed structure and formation energy", "method": {"name": "r²SCAN+rVV10", "program": "dft", "known_error": "On compounds of Pa to Cm in our tests, with or without rVV10, it missed over 50 measured formation enthalpies by 0.07 to 0.08 eV per atom and 147 volumes by 2.2% on average. Its competing phases and elements may have used any of our builds. Put on one zero, their energies agreed within 0.13 meV per atom in nine of ten, but about one magnetic run in fifty ended in another state."}, "notes": ["A learned potential took the relaxation's first steps, and DFT finished it. No distortion of lower symmetry was looked for, except any that an order of spins or orbitals brings, so the crystal may be unstable against one.", "The hull is built from a list of measured and predicted phases of these elements, in the same method. Most of those were relaxed by a learned potential and then loosely by DFT, which in a few left the potential's cell as it was.", "In our tests the cohesive energies of Th to Cm missed by up to 1 eV per atom.", "A label such as Sr1 counts that element's sites, in the structure's order.", "Our list of phases has no other structure of this formula, so none was compared.", "Uranium has no stable isotope, so this crystal is radioactive."], "caution": "Some of these results are doubtful; see the notes after them.", "values": {"formation_energy_eV_per_atom": -1.228, "energy_above_hull_meV_per_atom": 86, "cohesive_energy_eV_per_atom": 4.51, "band_gap_eV": 0.09, "gap_is_direct": false, "least_direct_gap_eV": 0.24, "density_g_per_cm3": 4.7, "volume_Å3_per_atom": 25.52, "magnetic_order": "none", "formation_energy_with_spin_orbit_eV_per_atom": -1.249, "band_gap_with_spin_orbit_eV": 0.0, "states_at_fermi_level_with_spin_orbit_per_eV_per_atom": null, "dimensions_of_bonding": 3, "is_polar": false, "nearest_neighbours_Å": {"U–P": 2.62, "Ca–P": 2.89, "Sr–P": 2.99}, "neighbours": {"Sr1": "6 P (4 at 3.18 and 2 at 3.23 Å) [SrP₆ octahedron, angles 83 to 97°]", "Sr2": "6 P (2 at 2.99 and 4 at 3.02 Å) [SrP₆ octahedron, angles 79 to 101°]", "Ca": "6 P (2 at 2.89 and 4 at 2.92 Å) [CaP₆ octahedron, angles 81 to 99°]", "U": "6 P (2 at 2.62 and 4 at 2.75 Å) [UP₆ octahedron, angles 81 to 99°]", "P1": "1 U at 2.62 Å, 2 Ca at 2.92 Å and 3 Sr (2 at 3.02 and 1 at 3.23 Å)", "P2": "2 U at 2.75 Å, 1 Ca at 2.89 Å and 3 Sr (1 at 2.99 and 2 at 3.18 Å)"}, "lowest_mixture_of_other_formulas": [{"formula": "Ca2UP3", "space_group": "C2/m", "share_of_atoms": 0.375, "formation_energy_eV_per_atom": -1.348, "structure_is_from": "Alexandria"}, {"formula": "Sr2UP3", "space_group": "C2/m", "share_of_atoms": 0.375, "formation_energy_eV_per_atom": -1.316, "structure_is_from": "Alexandria"}, {"formula": "SrP", "space_group": "P-62m", "share_of_atoms": 0.25, "formation_energy_eV_per_atom": -1.258, "structure_is_from": "the Materials Project"}], "energy_above_that_mixture_meV_per_atom": 86}, "structure": {"cell": {"a": 7.104, "b": 4.195, "c": 7.248, "beta": 109.11}, "sites": [["Sr", "1a", 0, 0, 0], ["Sr", "1e", 0.5, 0.5, 0], ["Ca", "1f", 0, 0.5, 0.5], ["U", "1g", 0.5, 0, 0.5], ["P", "2m", 0.2681, 0, 0.7159], ["P", "2n", 0.2823, 0.5, 0.2904]], "relaxed_in": "r²SCAN+rVV10", "before_relaxation": {"source": "a calculated one from the Alexandria database", "space_group": "P2/m", "cell": {"a": 7.146, "b": 4.211, "c": 7.283, "beta": 109.11}, "sites": [["Sr", "1a", 0, 0, 0], ["Sr", "1e", 0.5, 0.5, 0], ["Ca", "1f", 0, 0.5, 0.5], ["U", "1g", 0.5, 0, 0.5], ["P", "2m", 0.2681, 0, 0.7158], ["P", "2n", 0.2836, 0.5, 0.2914]]}}, "notes_on_the_results": {"notes": ["The values with spin–orbit coupling rest on a further run, with no atom moved. All the others leave it out. With Pa to Cm we haven't tested the coupling's effect on the formation energy against measurement, and it can differ much between functionals and between programs. The states vary steeply with energy near the Fermi level, so their average can be far from the density at that level itself.", "With a gap as narrow as this crystal's, r²SCAN+rVV10 can put the wrong valley lowest, as it does in Ge.", "Through its 6 P, Sr1 shares edges with 6 Sr, 4 Ca and 2 U, and corners with 6 U. Through its 6 P, Sr2 shares edges with 6 Sr, 2 Ca and 4 U, and corners with 6 Ca. Through its 6 P, Ca shares edges with 6 Sr, 2 Ca and 4 U, and corners with 6 Sr. Through its 6 P, U shares edges with 6 Sr, 4 Ca and 2 U, and corners with 6 Sr.", "The formation energy is relative to fcc Sr (ferromagnetic in r²SCAN+rVV10, unlike the real metal; the moments lower that metal by about 8 meV per Sr atom), fcc Ca, α-U and black P (measured enthalpies usually start from red P or else from white P, which lies higher).", "No lower state came from starting with parallel or opposed spins. The first, coarse run had moments, which died in the relaxation.", "The band gap is indirect, from the zone-boundary point k = (0.5, 0, −0.5) to the zone-boundary point k = (0.5, 0.5, 0). The least direct gap lies at the zone-boundary point k = (0.5, 0, −0.5). Here k is in the reciprocal axes of the conventional cell.", "With spin–orbit coupling it has no gap, as the valence and conduction bands overlap by at least 0.09 eV.", "In r²SCAN+rVV10, a gap as narrow as this crystal's is often half the real one, or less."]}, "run_times": {"relaxation_and_ground_state": ["The learned potential PET-OMat, first guess at the structure, which DFT may not use (8 atoms): 9 s on 4 vCPUs (AMD EPYC).", "r²SCAN+rVV10 single point, 6 runs (8 atoms): from 11 s (54 k-points) to 17 s (200 k-points, light settings) on 4 vCPUs (Intel Xeon), summing to 90 s.", "r²SCAN+rVV10 single point, 8 runs: from 5 s (8 atoms, 150 k-points, spin-polarised, light settings) to 23 s (16 atoms, 100 k-points, spin-polarised, light settings) on 16 vCPUs, summing to 97 s.", "r²SCAN+rVV10 relaxation, 2 runs (8 atoms, 200 k-points, spin-polarised, 4 steps): 84 s to 5.5 min each on 16 vCPUs.", "r²SCAN+rVV10 single point with band energies (8 atoms, 120 k-points, bands at 194 k-points): 5 s on 16 vCPUs (AMD EPYC).", "r²SCAN+rVV10 single point with band energies (8 atoms, 120 k-points, bands at 21 k-points): 16 s on 4 vCPUs (Intel Xeon).", "r²SCAN+rVV10+SOC single point with band energies (8 atoms, 54 k-points, bands at 13 k-points): 5 s on 16 vCPUs (AMD EPYC).", "r²SCAN+rVV10+SOC single point with density of states (8 atoms, 96 k-points, 768-point k-mesh for the density of states): 52 s on 16 vCPUs (Intel Xeon).", "Together these used 2.7 vCPU-hours."]}}